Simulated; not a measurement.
{"formula": "NiAuAs4", "space_group": "P2_1/c", "property": "electric field gradients and quadrupole couplings", "method": {"name": "r²SCAN", "program": "our DFT code", "known_error": "These runs use's own PAW data, which differ from the ground state's."}, "notes": ["The gradients are for atoms at rest. Vzz is the tensor's principal value of largest size. A coupling is the size of eQVzz/h, for the isotope's tabulated quadrupole moment Q (Stone, IAEA, INDC(NDS)-0833, 2021). A site's number counts its element's sites in the structure's order.", "Spin–orbit coupling is left out, which can move the gradients at and beside Au. In our tests it moved some heavy elements' by next to nothing, and Bi's in Bi₂Se₃ by over half."], "caution": "Some of these results are doubtful; see the notes after them.", "values": {"sites": {"Ni": {"Vzz_1e21_V_per_m2": -1.86, "asymmetry": 0.21, "isotope": "61Ni", "quadrupole_coupling_size_MHz": 7.28, "highest_NQR_line_MHz": 3.67}, "Au": {"Vzz_1e21_V_per_m2": 2.94, "asymmetry": 0.3, "Vzz_axis": "towards a neighbouring As", "isotope": "197Au", "quadrupole_coupling_size_MHz": 38.9, "highest_NQR_line_MHz": 19.8}, "As1": {"Vzz_1e21_V_per_m2": -6.67, "asymmetry": 0.28, "isotope": "75As", "quadrupole_coupling_size_MHz": 50.2, "highest_NQR_line_MHz": 25.4}, "As2": {"Vzz_1e21_V_per_m2": -5.98, "asymmetry": 0.12, "isotope": "75As", "quadrupole_coupling_size_MHz": 45.0, "highest_NQR_line_MHz": 22.5}}}, "structure": {"cell": {"a": 5.999, "b": 5.982, "c": 5.987, "beta": 90.22}, "sites": [["Ni", "2a", 0, 0, 0], ["Au", "2d", 0.5, 0, 0.5], ["As", "4e", 0.1009, 0.1271, 0.6277], ["As", "4e", 0.3653, 0.6075, 0.6071]], "relaxed_in": "r²SCAN", "starting_structure": "a guess, made by putting other elements into another crystal's structure, and relaxing or resizing it with learned potentials"}, "ground_state": {"method": "r²SCAN", "program": "our DFT code", "energy_above_hull_meV_per_atom": 30, "magnetic_order": "none"}, "notes_on_the_results": {"notes": ["At Au, a coarser mesh of k-points changes the gradient by 5%.", "By Löwdin's projections in our DFT code, Au's d orbitals hold 9.40 electrons, and dxy + dx²−y² − (dxz + dyz)/2 − dz² is −0.02, with z along the axis of Vzz. These counts move charge from anions to cations, so they compare only between sites with like neighbours, and to about 0.03 electron. A positive imbalance makes Vzz more positive, but uneven p orbitals, which aren't counted, often outweigh it.", "The gradient at Au is less sure than the known error says. Those of linear gold(I) were 11 to 38% too small, and those of square-planar gold(III) up to 1.9 mm/s off, most of all where the measured one is near zero.", "The gradient at Ni is less sure than the known error says. In our repeats of gradients over 0.3 × 10²¹ V/m² that passed our other checks, our DFT code's and VASP's sizes differed by over a quarter at 17 of 48 sites of Ni, against 4% of the sites of most other elements.", "At Ni, As1 and As2, a coarser mesh of k-points may change the gradient by up to a quarter, or by 0.04 × 10²¹ V/m² where it is small."]}, "run_times": {"this_property": ["Our DFT code, r²SCAN single point with electric field gradients (12 atoms, 896 k-points): 35 s on 16 vCPUs (Intel Xeon).", "Our DFT code, r²SCAN single point with electric field gradients on a coarser k-mesh as a check (12 atoms, 432 k-points): 1.8 min on 4 vCPUs (Intel Xeon).", "Our DFT code, r²SCAN single point (12 atoms, 432 k-points): 24 s on 16 vCPUs (AMD EPYC).", "Together these used 23 vCPU-minutes."]}}